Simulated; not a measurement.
{"property": "formation energy and charge levels of a defect in a 2D semiconductor or insulator", "host": "monolayer SnO (litharge type)", "formula": "SnO", "defect": "a vacancy on a site of Sn", "symbol": "v_Sn", "series": ["Atoms on a site of Sn, in monolayer SnO, with what is put in changing", "Monolayers with a vacancy on the site of a cation, with the host changing"], "method": "Plane-wave PAW DFT in our DFT code, on a free-standing monolayer that repeats only in its plane, with no symmetry and no vibrations. r²SCAN+rVV10 made 87 rough relaxations in a cell of 64 sites at one k-point, from different sites, remade bonds, random moves and net spins, and from the lowest neutral shapes among 120 relaxations in the learned potential PET-MAD and in another. r²SCAN+rVV10 relaxed the lowest few at each charge in the main cell of 100 sites at Γ, and HSE06, which has no dispersion here, relaxed the lowest few of those, and each charge's shape at the next. r²SCAN+rVV10 also tried HSE06's lowest. rev-vdW-DF2 relaxed only r²SCAN+rVV10's lowest, or failing that HSE06's. Each of these three functionals has its own lattice, which is held. Forces were brought under 0.025 eV/Å. The charges from −2 to +2 were tried. The screened hybrid is a single point on HSE06's structure. It is r²SCAN with a share of exact exchange that follows the sheet's calculated screening, from 21% at short range to 100% at long range. Spin–orbit coupling is only in the values that name it, which are single points with any moment along the normal. Each listed charge's lowest state in the main cell was tested by our DFT code's search for lower electronic states. A charged cell is corrected to a lone defect by our own form of the dielectric-slab correction (after Komsa and others, Phys. Rev. X 4, 031044), with r²SCAN+rVV10's static polarisabilities and the far atoms' potentials.", "lab_check_and_known_error": "This kind missed its lab check for levels, sites and ionisation energies, and passed it for the type of doping. The levels were measured by tunnelling in Mo and W dichalcogenides on substrates, while these sheets are free, and are themselves uncertain by 0.1 to 0.35 eV. With spin–orbit shifts added, HSE06's one-electron levels missed 21 measured depths by 0.30 eV on average (14% of the gap, against a mark of 10%), mostly by being shallower, and ordered 87% of clearly different pairs rightly. Its charge transition levels missed 12 by 0.29 eV (15%), the screened hybrid's by 0.27 (14%), and both ordered only 55% rightly. HSE06 had the measured type of doping in 24 of 26 cases, and the site, shape or spin in 10 of 14, some of them measured on thicker crystals, and two hosts' ionisation energies missed by 3% on average. Before doubtful measurements were set aside those were 25 of 29, 10 of 15 and, for three hosts, 6%. No formation energy was checked against a measurement. In r²SCAN+rVV10, and mostly in Mo and W dichalcogenides, a cell about twice as large moved formation energies and levels by 0.02 eV on average (under 1% of the mean energy or gap), though a shallow carrier's can move by 0.2. In that functional VASP repeated 49 formation energies to 0.02 eV on average (0.7% of their mean size), and 99 levels to under 0.01 eV (0.3% of the gap). In 59 cases from across this kind, a search with three times the starts found an HSE06 state that was over 0.1 eV lower (4% of a typical gap) at 10 of 195 charges, by up to 0.85 eV, though at none in a Mo or W dichalcogenide.", "definitions": "A defect counts as named while its guests stay near their sites and no other atom leaves its own by most of a bond. Other defects of the same atoms, such as swaps, weren't searched in full. Charge transition levels are thermodynamic, between the lowest shapes and spins found at each charge, and include the weakly screened energy of charging a sheet in vacuum. Of the band gaps, only the screened hybrid's and G₀W₀'s have that energy too, so a level just beyond another method's edge (a negative depth) can be inside a free sheet's gap. The screened hybrid's depths can be a few tenths of an eV too large, as its gap is mostly wider than G₀W₀'s and lacks spin–orbit coupling. A substrate or a dielectric would narrow the gap, and make donors and acceptors shallower. A carrier spreads over the cell if its mean weight on the outer half of the atoms is over 60% of that on all. A charge that is only such a carrier isn't counted, and a method that doesn't hold a charge has no value for its levels. A defect that is positive at mid-gap acts as a donor, and one that is negative as an acceptor, while a neutral one may still be a deep trap. There two charges are given where a level lies within 0.1 eV, and a neutral defect's spread carrier counts as given up. The screening length is 2π times the in-plane polarisability. One-electron levels are Kohn–Sham eigenvalues above that method's valence band, aligned by the far atoms with no charge correction. They're among the ten bands on either side of the last filled one, less those that spread over the cell. Without spin or spin–orbit coupling each holds two electrons. HSE06's solid reservoirs have r²SCAN+rVV10's cells, which are scaled to its own minimum unless they hold layers, chains or molecules. In a limit that is rich in one of the host's elements, the monolayer sets the other's, and no further compound is considered. A method in which the monolayer is unstable against its elements has no such limits. Heights count from the bent sheet, and nearest atoms are in Å from the defect's middle, with z along the normal. Moments are Hirshfeld's. A small v is a vacancy.", "notes": ["The defects' structures include a slight distortion of the whole sheet.", "v_Sn(+2) is counted, in r²SCAN+rVV10 and the runs that start from it, with another shape. There: One Sn lies 0.98 Å inwards and 0.30 Å sideways from a site of Sn, with 4 O at 1.94, 1.96 and 1.98 (×2) Å and 2 Sn at 3.10 and 3.24 Å. One O lies 0.66 Å along the normal and 0.60 Å sideways from a site of O, with 3 Sn at 1.96, 2.20 and 2.22 Å. From it, that site's other neighbours are 3 O at 2.56, 2.69 and 3.00 Å and 1 Sn at 3.59 Å. One O lies 0.78 Å along the normal and 0.65 Å sideways from a site of O, with 2 Sn at 1.98 and 2.11 Å. From it, that site's other neighbours are 2 Sn at 2.52 and 2.80 Å and 3 O at 2.70, 2.78 and 2.99 Å. One Sn lies 0.98 Å inwards and 0.31 Å sideways from a site of Sn, with 4 O at 1.94, 1.96 and 1.98 (×2) Å and 2 Sn at 3.10 and 3.24 Å. One O lies 0.78 Å along the normal and 0.65 Å sideways from a site of O, with 2 Sn at 1.98 and 2.11 Å. From it, that site's other neighbours are 2 Sn at 2.53 and 2.79 Å and 3 O at 2.70, 2.78 and 2.99 Å. One O lies 0.66 Å along the normal and 0.60 Å sideways from a site of O, with 3 Sn at 1.96, 2.20 and 2.22 Å. From it, that site's other neighbours are 3 O at 2.56, 2.69 and 3.00 Å and 1 Sn at 3.59 Å. A site of Sn is empty, and around it O–O is 2.98 (×2) and 3.25 (×2) Å, against 2.66 Å in the perfect sheet. The sheet bends by 0.5 Å across the cell.", "v_Sn(+2) fits the model of its charge poorly, so its correction is less sure.", "v_Sn(0) is counted, in r²SCAN+rVV10 and the runs that start from it, with another shape. There: A site of Sn is empty, and around it O–O is 2.94 (×2) and 3.12 (×2) Å, against 2.66 Å in the perfect sheet. Of the host's atoms, these have drawn together: Sn–Sn from 3.76 to 2.85 Å. The sheet bends by 0.5 Å across the cell.", "In the screened hybrid the charge +2 isn't listed as stable, since it's the lowest only at Fermi levels where the perfect sheet itself traps carriers, or within 0.05 eV of those."], "host_values": {"lattice_constants_Å": {"HSE06": [3.778], "r²SCAN+rVV10": [3.755], "rev-vdW-DF2": [3.815]}, "bonds_in_HSE06_Å": {"Sn–O": [2.22]}, "band_gap_eV": {"HSE06": 3.99, "screened hybrid": 5.62, "r²SCAN+rVV10": 3.42, "rev-vdW-DF2": 3.05, "r²SCAN+rVV10 with spin–orbit coupling": 3.41, "G₀W₀ from r²SCAN, on HSE06's structure": 5.5}, "valence_band_from_the_vacuum_eV": {"HSE06": -6.1, "screened hybrid": -7.05, "r²SCAN+rVV10": -5.85, "rev-vdW-DF2": -5.58, "r²SCAN+rVV10 with spin–orbit coupling": -5.86}, "static_screening_length_in_r²SCAN+rVV10_Å": 35.6, "carriers_trapped_by_the_perfect_sheet": {"about": "In the same cells and methods, the sheet with no defect was searched for a pair of holes or of electrons that traps itself, from joined atoms and broken bonds, and in HSE06 for a single carrier, from a few distortions. A positive depth means that they are lower trapped than in the band, and a negative one that the state is metastable. No barrier to trapping was calculated, and none of this was checked against a measurement.", "states": [{"carriers": "an electron", "structure_in_HSE06": "Of the host's atoms, these have drawn apart: O–Sn from 2.22 to 3.40 Å (×2). The sheet bends by 0.2 Å across the cell. The largest moment is 0.62 μB, on Sn.", "transition": "(0/-1)", "below_the_conduction_band_eV": {"HSE06": 0.28, "screened hybrid": 0.99}}, {"carriers": "two electrons", "structure_in_HSE06": "Of the host's atoms, these have drawn together: Sn–Sn from 3.78 to 2.96 Å. Of the host's atoms, these have drawn apart: O–Sn from 2.22 to 3.37 Å (×2) and O–Sn from 2.22 to 3.41 Å (×2). The sheet bends by 0.2 Å across the cell.", "transition": "(0/-2)", "below_the_conduction_band_eV": {"HSE06": 0.14, "screened hybrid": 0.84, "r²SCAN+rVV10": -0.21}}, {"carriers": "a hole", "structure_in_HSE06": "No bond is made or broken. The largest moment is 0.52 μB, on Sn.", "transition": "(+1/0)", "above_the_valence_band_eV": {"HSE06": 0.01, "screened hybrid": 0.78}}, {"carriers": "two holes", "structure_in_HSE06": "One O lies 0.25 Å from the sheet's middle plane, with 1 O at 1.45 Å and 2 Sn at 2.18 and 2.20 Å. A site of O is empty, and around it Sn–Sn is 3.74, 3.85, 3.89, 4.02, 4.16 and 4.33 Å, against 3.54 and 3.78 Å in the perfect sheet. Of the host's atoms, these have drawn apart: O–Sn from 2.22 to 2.68 Å and O–Sn from 2.22 to 2.90 Å. The sheet bends by 0.3 Å across the cell.", "transition": "(+2/0)", "above_the_valence_band_eV": {"HSE06": -1.02, "screened hybrid": -0.39, "r²SCAN+rVV10": -1.55}}]}, "formation_energy_eV_per_formula_unit": {"HSE06": -2.35, "r²SCAN+rVV10": -2.63, "rev-vdW-DF2": -2.62}}, "formation_energy_when_neutral_eV": {"caution": "Some of these results are doubtful; see the notes after them.", "from α-Sn": {"HSE06": 2.44, "r²SCAN+rVV10": 3.0, "rev-vdW-DF2": 3.08}, "Sn-rich": {"HSE06": 2.44, "r²SCAN+rVV10": 3.0, "rev-vdW-DF2": 3.08}, "O-rich": {"HSE06": 0.08, "r²SCAN+rVV10": 0.37, "rev-vdW-DF2": 0.46}, "notes_on_the_results": {"caution": ["At the charge 0, r²SCAN+rVV10 has another shape or spin than HSE06, and rev-vdW-DF2 starts from that."]}}, "charge_with_the_Fermi_level_at_mid_gap": {"HSE06": "-1 or -2", "screened hybrid": "-1 or -2", "r²SCAN+rVV10": "-1 or -2", "rev-vdW-DF2": "-1 or -2"}, "charges_stable_within_the_gap": {"HSE06": [1, 0, -1, -2], "screened hybrid": [1, 0, -1, -2]}, "charge_transition_levels": [{"transition": "(+2/+1)", "caution": "Some of these results are doubtful; see the notes after them.", "from_the_vacuum_eV": {"HSE06": -6.22, "screened hybrid": -6.54, "r²SCAN+rVV10": -6.49, "rev-vdW-DF2": -6.23, "r²SCAN+rVV10 with spin–orbit coupling": -6.5}, "above_the_valence_band_eV": {"HSE06": -0.12, "screened hybrid": 0.51, "r²SCAN+rVV10": -0.64, "rev-vdW-DF2": -0.65, "r²SCAN+rVV10 with spin–orbit coupling": -0.64}, "below_the_conduction_band_eV": {"HSE06": 4.11, "screened hybrid": 5.11, "r²SCAN+rVV10": 4.05, "rev-vdW-DF2": 3.7, "r²SCAN+rVV10 with spin–orbit coupling": 4.05}, "notes_on_the_results": {"caution": ["In HSE06 and the screened hybrid the perfect sheet's own level for trapped holes is deeper than this one or within 0.2 eV of it, so in this step the defect holds them little better, if at all. At the charge +2, r²SCAN+rVV10 has another shape or spin than HSE06, and rev-vdW-DF2 starts from that. At the charge +2 the same atoms were 0.5 eV lower as another defect, in r²SCAN+rVV10's rough search, which isn't counted."]}}, {"transition": "(+1/0)", "caution": "Some of these results are doubtful; see the notes after them.", "from_the_vacuum_eV": {"HSE06": -5.75, "screened hybrid": -5.87, "r²SCAN+rVV10": -5.81, "rev-vdW-DF2": -5.54, "r²SCAN+rVV10 with spin–orbit coupling": -5.82}, "above_the_valence_band_eV": {"HSE06": 0.35, "screened hybrid": 1.19, "r²SCAN+rVV10": 0.04, "rev-vdW-DF2": 0.04, "r²SCAN+rVV10 with spin–orbit coupling": 0.04}, "below_the_conduction_band_eV": {"HSE06": 3.64, "screened hybrid": 4.43, "r²SCAN+rVV10": 3.37, "rev-vdW-DF2": 3.01, "r²SCAN+rVV10 with spin–orbit coupling": 3.37}, "notes_on_the_results": {"caution": ["At the charge 0, r²SCAN+rVV10 has another shape or spin than HSE06, and rev-vdW-DF2 starts from that."]}}, {"transition": "(0/-1)", "caution": "Some of these results are doubtful; see the notes after them.", "from_the_vacuum_eV": {"HSE06": -4.56, "screened hybrid": -5.01, "r²SCAN+rVV10": -4.91, "rev-vdW-DF2": -4.77, "r²SCAN+rVV10 with spin–orbit coupling": -4.92}, "above_the_valence_band_eV": {"HSE06": 1.54, "screened hybrid": 2.05, "r²SCAN+rVV10": 0.95, "rev-vdW-DF2": 0.81, "r²SCAN+rVV10 with spin–orbit coupling": 0.94}, "below_the_conduction_band_eV": {"HSE06": 2.45, "screened hybrid": 3.57, "r²SCAN+rVV10": 2.47, "rev-vdW-DF2": 2.24, "r²SCAN+rVV10 with spin–orbit coupling": 2.47}, "notes_on_the_results": {"caution": ["At the charge 0, r²SCAN+rVV10 has another shape or spin than HSE06, and rev-vdW-DF2 starts from that."]}}, {"transition": "(-1/-2)", "from_the_vacuum_eV": {"HSE06": -4.07, "screened hybrid": -4.19, "r²SCAN+rVV10": -4.11, "rev-vdW-DF2": -4.03, "r²SCAN+rVV10 with spin–orbit coupling": -4.12}, "above_the_valence_band_eV": {"HSE06": 2.03, "screened hybrid": 2.86, "r²SCAN+rVV10": 1.75, "rev-vdW-DF2": 1.55, "r²SCAN+rVV10 with spin–orbit coupling": 1.74}, "below_the_conduction_band_eV": {"HSE06": 1.96, "screened hybrid": 2.76, "r²SCAN+rVV10": 1.67, "rev-vdW-DF2": 1.49, "r²SCAN+rVV10 with spin–orbit coupling": 1.66}}], "agreement_of_the_methods": "HSE06, r²SCAN+rVV10 and rev-vdW-DF2 agree on the sign of the formation energy from the elements, and span 0.64 eV, or 21% of the largest. HSE06, screened hybrid, r²SCAN+rVV10 and rev-vdW-DF2 agree on its charge at mid-gap, though a level lies close to there. From the vacuum, the 4 functionals' (+2/+1) levels span 0.32 eV, or 8% of HSE06's gap. From the vacuum, the 4 functionals' (+1/0) levels span 0.33 eV, or 8% of HSE06's gap. From the vacuum, the 4 functionals' (0/-1) levels span 0.45 eV, or 11% of HSE06's gap. From the vacuum, the 4 functionals' (-1/-2) levels span 0.16 eV, or 4% of HSE06's gap.", "states": [{"charge": 2, "method": "HSE06", "net_spin_μB": 0, "structure": "One Sn lies 1.18 Å inwards and 0.36 Å sideways from a site of Sn, with 4 O at 1.94 (×2) and 1.96 (×2) Å and 2 Sn at 3.09 and 3.24 Å. One O lies 0.54 Å along the normal and 0.64 Å sideways from a site of O, with 3 Sn at 1.96, 2.19 and 2.21 Å. From it, that site's other neighbours are 1 Sn at 3.64 Å. One O lies 1.09 Å along the normal and 0.79 Å sideways from a site of O, with 2 Sn at 1.95 and 2.09 Å. From it, that site's other neighbours are 2 Sn at 2.52 and 3.30 Å. One Sn lies 1.18 Å inwards and 0.36 Å sideways from a site of Sn, with 4 O at 1.94 (×2) and 1.96 (×2) Å and 2 Sn at 3.09 and 3.24 Å. One O lies 1.09 Å along the normal and 0.79 Å sideways from a site of O, with 2 Sn at 1.95 and 2.09 Å. From it, that site's other neighbours are 2 Sn at 2.52 and 3.30 Å. One O lies 0.54 Å along the normal and 0.64 Å sideways from a site of O, with 3 Sn at 1.96, 2.19 and 2.21 Å. From it, that site's other neighbours are 1 Sn at 3.64 Å. A site of Sn is empty, and around it O–O is 3.01 (×2) and 3.26 (×2) Å, against 2.67 Å in the perfect sheet. The sheet bends by 0.4 Å across the cell.", "Bader_charges_e": ["Sn +2.39", "O -1.31", "O -1.33", "Sn +2.39", "O -1.33", "O -1.31"], "one_electron_levels_in_the_gap_eV": {"HSE06": ["2.94: empty, 55% on Sn, 45% on O", "3.14: empty, 51% on Sn, 49% on O"], "r²SCAN+rVV10 with spin–orbit coupling": ["2.12 (×2): empty", "2.27 (×2): empty", "3.04 (×4): empty"]}, "charge_correction_eV": 2.93, "nearest_atoms": ["Sn 1.54 1.98 0.22", "O 1.25 3.81 -0.41", "O 3.11 2.30 1.34", "Sn -1.54 -1.98 0.22", "O -3.11 -2.30 1.34", "O -1.25 -3.81 -0.41", "O 2.25 0.23 -0.21", "O -2.25 -0.23 -0.21", "O -0.37 1.96 0.66", "O 0.37 -1.96 0.67", "Sn 5.55 2.00 -0.87", "Sn -5.55 -2.00 -0.86", "Sn 4.03 4.09 1.92", "Sn -4.03 -4.09 1.92", "Sn 1.98 5.73 -1.19", "Sn -1.98 -5.73 -1.19", "Sn -0.30 4.31 1.07", "Sn 0.30 -4.31 1.07", "O 5.32 0.28 0.32", "O -5.32 -0.28 0.32", "O 3.65 5.51 0.32", "O -3.65 -5.51 0.32", "Sn 3.62 -0.16 1.48", "Sn -3.62 0.16 1.48", "O -0.03 6.04 -0.31", "O 0.03 -6.04 -0.31", "O 5.62 3.63 0.57", "O -5.62 -3.63 0.57", "O 1.97 -4.11 -0.17", "O -1.97 4.11 -0.17"], "next_states_found": [{"higher_by_eV": {"HSE06": 0.18}, "net_spin_μB": 0, "structure": "One O lies 0.66 Å along the normal and 0.68 Å sideways from a site of O, with 3 Sn at 1.96 and 2.23 (×2) Å. From it, that site's other neighbours are 1 Sn at 3.38 Å. One Sn lies 1.55 Å inwards and 0.45 Å sideways from a site of Sn, with 4 O at 1.93, 1.96 (×2) and 1.99 Å and 3 Sn at 3.20 (×2) and 3.28 Å. One O lies 1.56 Å along the normal and 0.67 Å sideways from a site of O, with 3 Sn at 1.96, 2.17 and 2.32 Å. From it, that site's other neighbours are 1 Sn at 3.69 Å. A site of Sn is empty, and around it O–O is 2.98, 3.12, 3.18 and 3.33 Å, against 2.67 Å in the perfect sheet. Of the host's atoms, these have drawn apart: O–Sn from 2.22 to 2.68 Å. The sheet bends by 0.6 Å across the cell."}, {"higher_by_eV": {"HSE06": 0.18}, "net_spin_μB": 0, "structure": "One Sn lies 1.26 Å inwards and 0.21 Å sideways from a site of Sn, with 4 O at 1.96 Å and 3 Sn at 3.21 (×2) and 3.33 Å. One O lies 1.51 Å along the normal and 0.69 Å sideways from a site of O, with 3 Sn at 1.96, 2.17 and 2.29 Å. From it, that site's other neighbours are 1 Sn at 3.70 Å. One O lies 0.86 Å along the normal and 0.83 Å sideways from a site of O, with 3 Sn at 2.01, 2.11 and 2.14 Å. From it, that site's other neighbours are 1 Sn at 3.32 Å. A site of Sn is empty, and around it O–O is 3.10 (×2), 3.19 and 3.36 Å, against 2.67 Å in the perfect sheet. Of the host's atoms, these have drawn apart: O–Sn from 2.22 to 2.80 Å, O–Sn from 2.22 to 3.24 Å and O–Sn from 2.22 to 3.32 Å. The sheet bends by 0.5 Å across the cell."}]}, {"charge": 1, "method": "HSE06", "net_spin_μB": 1, "structure": "One Sn lies 1.28 Å inwards and 0.21 Å sideways from a site of Sn, with 4 O at 1.94 and 1.96 (×3) Å and 2 Sn at 3.19 Å. One O lies 1.52 Å along the normal and 0.67 Å sideways from a site of O, with 3 Sn at 1.96, 2.22 and 2.25 Å. From it, that site's other neighbours are 1 Sn at 3.68 Å. One O lies 0.81 Å along the normal and 0.81 Å sideways from a site of O, with 3 Sn at 2.02, 2.11 and 2.15 Å. From it, that site's other neighbours are 1 Sn at 3.22 Å. A site of Sn is empty, and around it O–O is 3.02, 3.06 (×2) and 3.39 Å, against 2.67 Å in the perfect sheet. Of the host's atoms, these have drawn apart: O–Sn from 2.22 to 2.76 Å and O–Sn from 2.22 to 3.34 Å. The sheet bends by 0.4 Å across the cell.", "largest_moments_μB": ["Sn 0.53", "O 0.10", "O 0.09", "O 0.09", "O 0.06"], "Bader_charges_e": ["Sn +2.38", "O -1.32", "O -1.35"], "one_electron_levels_in_the_gap_eV": {"HSE06": ["2.88: up, empty, 54% on Sn, 46% on O", "3.69: up, empty, 69% on Sn, 31% on O", "3.78: up, empty, 70% on Sn, 30% on O", "3.84: up, empty, 69% on Sn, 31% on O", "1.50: down, empty, 64% on Sn, 36% on O", "2.88: down, empty, 54% on Sn, 46% on O", "3.69: down, empty, 69% on Sn, 31% on O", "3.79: down, empty, 70% on Sn, 30% on O", "3.86: down, empty, 69% on Sn, 31% on O"], "r²SCAN+rVV10 with spin–orbit coupling": ["0.86: empty", "2.13 (×2): empty", "3.07 (×2): empty", "3.17 (×2): empty", "3.25 (×2): empty"]}, "charge_correction_eV": 0.78, "nearest_atoms": ["Sn -0.42 -0.74 0.35", "O -0.49 -2.17 1.69", "O 2.34 2.85 1.06", "O -2.25 -1.17 -0.10", "O 0.14 1.12 0.63", "O 1.31 -1.50 -0.18", "Sn -0.23 2.69 -0.88", "Sn 3.39 2.79 -0.76", "Sn 1.99 1.04 1.87", "Sn -0.52 -4.62 -1.05", "Sn 1.79 4.89 1.48", "O 0.10 4.43 0.25", "Sn -2.63 -2.73 1.52", "O 1.08 -4.49 0.30", "Sn 1.63 -2.89 1.52", "O -4.39 1.01 0.04", "O -2.21 -4.38 0.24", "O -2.15 3.02 -0.16", "O 3.53 4.85 0.01", "O 3.41 0.50 0.39", "O 5.30 2.69 0.14", "Sn -4.14 2.87 -0.68"], "next_states_found": [{"higher_by_eV": {"HSE06": 0.01}, "net_spin_μB": 1, "structure": "One Sn lies 1.12 Å inwards and 0.38 Å sideways from a site of Sn, with 4 O at 1.94 and 1.96 (×3) Å and 2 Sn at 3.08 and 3.23 Å. One O lies 0.99 Å along the normal and 0.73 Å sideways from a site of O, with 3 Sn at 1.96, 2.10 and 2.46 Å. From it, that site's other neighbours are 1 Sn at 3.23 Å. One O lies 0.62 Å along the normal and 0.66 Å sideways from a site of O, with 3 Sn at 1.96 and 2.21 (×2) Å. From it, that site's other neighbours are 1 Sn at 3.60 Å. A site of Sn is empty, and around it O–O is 2.93, 3.00, 3.15 and 3.28 Å, against 2.67 Å in the perfect sheet. The sheet bends by 0.3 Å across the cell."}, {"higher_by_eV": {"HSE06": 0.44}, "net_spin_μB": 1, "structure": "A site of Sn is empty, and around it O–O is 2.94 (×2) and 3.18 (×2) Å, against 2.67 Å in the perfect sheet. Of the host's atoms, these have drawn together: Sn–Sn from 3.78 to 2.83 Å. The sheet bends by 0.5 Å across the cell."}]}, {"charge": 0, "method": "HSE06", "net_spin_μB": 0, "structure": "One Sn lies 1.31 Å inwards and 0.23 Å sideways from a site of Sn, with 4 O at 1.94 (×2) and 1.97 (×2) Å and 2 Sn at 3.19 Å. One O lies 1.54 Å along the normal and 0.69 Å sideways from a site of O, with 3 Sn at 1.97, 2.22 and 2.24 Å. From it, that site's other neighbours are 1 Sn at 3.73 Å. One O lies 0.83 Å along the normal and 0.85 Å sideways from a site of O, with 3 Sn at 2.01, 2.10 and 2.15 Å. From it, that site's other neighbours are 1 Sn at 3.30 Å. A site of Sn is empty, and around it O–O is 3.02, 3.09, 3.12 and 3.41 Å, against 2.67 Å in the perfect sheet. Of the host's atoms, these have drawn apart: O–Sn from 2.22 to 2.74 Å and O–Sn from 2.22 to 3.34 Å. The sheet bends by 0.5 Å across the cell.", "Bader_charges_e": ["Sn +2.37", "O -1.32", "O -1.34"], "one_electron_levels_in_the_gap_eV": {"HSE06": ["0.19: filled, 60% on Sn, 40% on O", "2.90: empty, 54% on Sn, 46% on O", "3.66: empty, 70% on Sn, 30% on O", "3.76: empty, 70% on Sn, 30% on O", "3.90: empty, 70% on Sn, 30% on O"], "r²SCAN+rVV10 with spin–orbit coupling": ["0.20 (×2): filled", "1.12 (×2): empty"]}, "nearest_atoms": ["Sn -0.43 -0.72 0.38", "O -0.48 -2.15 1.73", "O 2.38 2.84 1.10", "O -2.25 -1.18 -0.08", "O 0.14 1.13 0.68", "O 1.30 -1.50 -0.16", "Sn -0.26 2.69 -0.88", "Sn 1.99 1.04 1.90", "Sn 3.41 2.79 -0.73", "Sn -0.53 -4.64 -1.04", "O 0.16 4.44 0.19", "Sn 1.78 4.87 1.48", "O 1.06 -4.48 0.32", "Sn 1.60 -2.88 1.54", "Sn -2.64 -2.72 1.51", "O -2.21 -4.39 0.26", "O -4.41 1.03 -0.08", "O -2.16 3.03 -0.24", "O 3.55 4.84 0.03", "O 3.41 0.48 0.43", "O 5.32 2.66 0.17"], "next_states_found": [{"higher_by_eV": {"HSE06": 0.32}, "net_spin_μB": 0, "structure": "A site of Sn is empty, and around it O–O is 2.97 (×2) and 3.17 (×2) Å, against 2.67 Å in the perfect sheet. Of the host's atoms, these have drawn together: Sn–Sn from 3.78 to 2.83 Å. The sheet bends by 0.5 Å across the cell."}, {"higher_by_eV": {"HSE06": 0.46}, "net_spin_μB": 2, "structure": "A site of Sn is empty, and around it O–O is 3.00 (×2) and 3.02 (×2) Å, against 2.67 Å in the perfect sheet. The sheet bends by 0.2 Å across the cell."}]}, {"charge": -1, "method": "HSE06", "net_spin_μB": 1, "structure": "A site of Sn is empty, and around it O–O is 3.00, 3.04 (×2) and 3.07 Å, against 2.67 Å in the perfect sheet. The sheet bends by 0.2 Å across the cell.", "largest_moments_μB": ["Sn 0.54", "O 0.11", "O 0.09", "O 0.09", "O 0.06"], "one_electron_levels_in_the_gap_eV": {"HSE06": ["0.09: up, filled, 60% on Sn, 40% on O", "0.19: up, filled, 61% on Sn, 39% on O", "0.27: up, filled, 60% on Sn, 40% on O", "0.05 (×2): down, filled, 62% on Sn, 38% on O", "0.09: down, filled, 61% on Sn, 39% on O", "0.20: down, filled, 61% on Sn, 39% on O", "0.28: down, filled, 60% on Sn, 40% on O", "1.69: down, empty, 64% on Sn, 36% on O"], "r²SCAN+rVV10 with spin–orbit coupling": ["0.02: filled", "0.06 (×4): filled", "0.10 (×2): filled", "0.24 (×2): filled", "0.33 (×2): filled", "1.05: empty"]}, "charge_correction_eV": 0.7, "nearest_atoms": ["O 2.17 0.04 0.08", "O -0.11 -1.99 -0.24", "O -2.25 0.11 -0.20", "O 0.01 2.10 -0.50", "Sn 1.85 -1.79 -0.73"]}, {"charge": -2, "method": "HSE06", "net_spin_μB": 0, "structure": "A site of Sn is empty, and around it O–O is 3.03 Å, against 2.67 Å in the perfect sheet.", "one_electron_levels_in_the_gap_eV": {"HSE06": ["0.11 (×2): filled, 63% on Sn, 37% on O", "0.28: filled, 61% on Sn, 39% on O", "0.32: filled, 59% on Sn, 41% on O", "0.35: filled, 61% on Sn, 39% on O"], "r²SCAN+rVV10 with spin–orbit coupling": ["0.09 (×2): filled", "0.13 (×2): filled", "0.16 (×2): filled", "0.36 (×4): filled", "0.42 (×2): filled"]}, "charge_correction_eV": 2.92, "nearest_atoms": ["O 0.02 2.20 -0.14", "O -0.03 -2.23 -0.16", "O 2.03 -0.04 -0.49", "O -2.04 0.01 -0.49", "Sn 3.41 -0.04 1.07", "Sn -3.42 0.03 1.07"]}], "lowest_neutral_shapes_of_the_search": [{"method": "r²SCAN+rVV10, roughly, in the small cell", "above_the_lowest_eV": 0.0, "net_spin_μB": 0, "structure": "A site of Sn is empty, and around it O–O is 2.94 (×2) and 3.10 (×2) Å, against 2.66 Å in the perfect sheet. Of the host's atoms, these have drawn together: Sn–Sn from 3.76 to 2.86 Å. The sheet bends by 0.5 Å across the cell."}, {"method": "r²SCAN+rVV10, roughly, in the small cell", "above_the_lowest_eV": 0.0, "net_spin_μB": 0, "structure": "One Sn lies 1.31 Å inwards and 0.23 Å sideways from a site of Sn, with 4 O at 1.95 and 1.97 (×3) Å and 2 Sn at 3.21 Å. One O lies 1.49 Å along the normal and 0.62 Å sideways from a site of O, with 3 Sn at 1.97, 2.21 and 2.23 Å. From it, that site's other neighbours are 4 O at 2.67, 2.70, 3.10 and 3.12 Å and 1 Sn at 3.64 Å. One O lies 0.87 Å along the normal and 0.76 Å sideways from a site of O, with 3 Sn at 2.01, 2.11 and 2.14 Å. From it, that site's other neighbours are 4 O at 2.54, 2.63, 2.83 and 2.86 Å and 1 Sn at 3.30 Å. A site of Sn is empty, and around it O–O is 2.96, 3.05, 3.10 and 3.42 Å, against 2.66 Å in the perfect sheet. Of the host's atoms, these have drawn apart: O–Sn from 2.21 to 3.27 Å. The sheet bends by 0.3 Å across the cell."}, {"method": "r²SCAN+rVV10, roughly, in the small cell", "above_the_lowest_eV": 0.17, "net_spin_μB": 2, "structure": "A site of Sn is empty, and around it O–O is 2.96 (×2) and 2.99 (×2) Å, against 2.66 Å in the perfect sheet. The sheet bends by 0.2 Å across the cell."}, {"method": "r²SCAN+rVV10, roughly, in the small cell", "above_the_lowest_eV": 1.6, "net_spin_μB": 0, "structure": "One O lies 0.14 Å from the sheet's middle plane, with 1 O at 1.46 Å and 1 Sn at 2.08 Å. A site of Sn is empty, and around it O–O is 2.95 and 3.03 Å, against 2.66 Å in the perfect sheet. A site of O is empty, and around it O–Sn is 2.06, 2.09, 2.12 (×2), 2.16 and 2.79 Å, against 2.21 Å in the perfect sheet. Those two sites are 2.21 Å apart. Of the host's atoms, these have drawn apart: O–Sn from 2.21 to 2.79 Å. The sheet bends by 0.2 Å across the cell."}], "run_times": ["r²SCAN+rVV10 single point in our DFT code (64 atoms): 26 s on 4 vCPUs (AMD EPYC).", "r²SCAN+rVV10 rough relaxations of the search, up to eight in turn, in our DFT code, 20 runs (63 atoms): 135 to 2,468 s each on 4 vCPUs (AMD EPYC, Intel Xeon).", "relaxations with a learned potential, and not DFT (63 atoms): 12 s on one shared H100.", "relaxations with the learned potential PET-MAD, and not DFT (63 atoms): 163 s on 16 vCPUs (AMD EPYC).", "r²SCAN+rVV10 single point in our DFT code, 7 runs (99 to 100 atoms): 32 to 172 s each on 16 vCPUs (AMD EPYC, Intel Xeon).", "r²SCAN+rVV10 relaxation in our DFT code, 18 runs (99 atoms): 62 to 599 s each on 16 vCPUs (AMD EPYC, Intel Xeon).", "HSE06 single point in our DFT code (100 atoms): 16 s on one H200.", "HSE06 relaxation in our DFT code, 20 runs (99 atoms): 11 to 28 s each on one H200.", "HSE06 search for a lower electronic state in our DFT code, 5 runs (99 atoms): 26 to 32 s each on one H200.", "r²SCAN+rVV10 search for a lower electronic state in our DFT code, 6 runs (99 atoms): 156 to 422 s each on 16 vCPUs (Intel Xeon).", "screened hybrid single point in our DFT code (100 atoms): 31 s on one H200.", "screened hybrid single point with a search for a lower electronic state in our DFT code, 5 runs (99 atoms): 34 to 85 s each on one H200.", "rev-vdW-DF2 single point in our DFT code (100 atoms): 28 s on 16 vCPUs (AMD EPYC).", "rev-vdW-DF2 relaxation with a search for a lower electronic state in our DFT code, 5 runs (99 atoms): 73 to 317 s each on 16 vCPUs (AMD EPYC, Intel Xeon).", "r²SCAN+rVV10 spin–orbit single point in our DFT code (100 atoms): 14 s on one H100.", "r²SCAN+rVV10 spin–orbit single point with a search for a lower electronic state in our DFT code, 5 runs (99 atoms): 10 to 29 s each on one H200.", "HSE06 search for a lower electronic state in our DFT code (99 atoms): 2,369 s on 16 vCPUs (Intel Xeon)."]}